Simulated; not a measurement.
{"formula": "Mn3VSe4", "space_group": "Cmm2", "property": "electric field gradients and quadrupole couplings", "method": {"name": "r²SCAN+rVV10", "program": "dft", "known_error": "In our tests on 74 crystals, none a known magnet or with a U, 83 quadrupole couplings lay typically 10% from the measured ones, but small ones can be far off, and in four salts with nearly degenerate d orbitals Fe's Mössbauer splittings were mostly 1.6 to 3 times too large."}, "notes": ["The gradients are for atoms at rest. Vzz is the tensor's principal value of largest size. A coupling is the size of eQVzz/h, for the isotope's tabulated quadrupole moment Q (Stone, IAEA, INDC(NDS)-0833, 2021). A site's number counts its element's sites in the structure's order.", "The gradients are those of the magnetic state, whose order, uneven filling of the orbitals or slight distortion can give a site a gradient or an asymmetry that the structure's symmetry forbids. Where it makes a site's atoms differ, the largest is given. An NQR line leaves out the hyperfine field of that order, which would split it.", "The remaining notes are on the crystal's structure and ground state.", "Without a U, the gap in r²SCAN+rVV10 of a compound with moments on an open d shell can be several times too narrow.", "r²SCAN+rVV10 can choose the wrong magnetic order, or give one to a crystal that really has none."], "caution": "Some of these results are doubtful; see the notes after them.", "structure": {"cell": {"a": 8.12, "b": 8.454, "c": 5.735}, "sites": [["Mn", "2a", 0, 0, 0], ["Mn", "4c", 0.25, 0.25, 0.4669], ["V", "2a", 0, 0, 0.4807], ["Se", "4d", 0.2578, 0, 0.2345], ["Se", "4e", 0, 0.2395, 0.7281]], "relaxed_in": "r²SCAN+rVV10", "starting_structure": "a calculated one from the Alexandria database"}, "values": {"sites": {"Mn1": {"Vzz_1e21_V_per_m2": 3.74, "asymmetry": 0.69, "isotope": "55Mn", "quadrupole_coupling_size_MHz": 29.8, "highest_NQR_line_MHz": 8.31}, "Mn2": {"Vzz_1e21_V_per_m2": -3.14, "asymmetry": 0.4, "isotope": "55Mn", "quadrupole_coupling_size_MHz": 25.1, "highest_NQR_line_MHz": 7.31}, "V": {"Vzz_1e21_V_per_m2": 2.64, "asymmetry": 0.94, "Vzz_axis": "along a", "isotope": "51V", "quadrupole_coupling_size_MHz": 3.32, "highest_NQR_line_MHz": 0.643}, "Se1": {"Vzz_1e21_V_per_m2": 2.93, "asymmetry": 0.05}, "Se2": {"Vzz_1e21_V_per_m2": 3.34, "asymmetry": 0.86}}}, "ground_state": {"method": "r²SCAN+rVV10", "program": "dft", "energy_above_hull_meV_per_atom": null, "magnetic_order": "antiferromagnetic"}, "notes_on_the_results": {"notes": ["By Löwdin's projections, V's d orbitals hold 3.89 electrons, and dxy + dx²−y² − (dxz + dyz)/2 − dz² is +0.06, with z along the axis of Vzz. These counts move charge from anions to cations, so they compare only between sites with like neighbours, and to about 0.03 electron. A positive imbalance makes Vzz more positive, but uneven p orbitals, which aren't counted, often outweigh it.", "Where the asymmetry is near 1, Vzz's sign and axis say little.", "The remaining notes are on the crystal's structure and ground state.", "The crystal's relaxation began in space group P-43m with 8 atoms in the primitive cell, and didn't keep that symmetry.", "The d electrons can settle in several states here, and a plain start needn't reach the lowest. So after a first relaxation and search of the magnetic orders, the DFT code searched for it, on coarse settings and with no symmetry imposed. The r²SCAN+rVV10 structure and order were then found again, starting from that search's orbitals. A lower state may still exist, as in a larger cell. The crystal isn't compared with competing phases, since their orbitals weren't searched in that way."]}, "run_times": {"this_property": ["r²SCAN+rVV10 single point with electric field gradients (16 atoms, 128 k-points, spin-polarised): 29 min on 4 vCPUs (Intel Xeon).", "r²SCAN+rVV10 single point (16 atoms, 128 k-points, spin-polarised): 59 min on 4 vCPUs (Intel Xeon).", "Together these used 5.9 vCPU-hours."]}}